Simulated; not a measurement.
{"formula": "CuGaO2", "space_group": "R-3m", "property": "point defect", "of": {"defect": "interstitial O"}, "method": {"name": "HSE06 supercell at one k-point, with the atoms held where r²SCAN left them after a search in PBEsol, and corrected for its size", "program": "VASP 6.6.1, with our DFT code for the band gap and the permittivities, and pydefect 0.10.1 for the correction", "known_error": "This sort of defect wasn't checked systematically, but donors' levels deeper than 0.1 eV were 0.3 eV from measured ones on average, and anion vacancies' 0.5 eV."}, "notes": ["Charges from +2 to −2 were calculated, in a supercell of 80 atoms whose images lie 10.3 Å apart. There, at one mean-value k-point, away from Γ, VASP relaxed 17 defect structures with PBEsol, and then, with r²SCAN, the best at each charge that the defect held. A relaxation stops, often at its first step in the second functional, once it is predicted to gain under 4 meV more in the first or 8 meV in the second, and that gain is counted. One that runs out of steps may have up to 50 meV left. The size correction (after Kumagai and Oba) uses a static permittivity of 6.9 to 11.3 by axis.", "Each charge's spin was chosen in PBEsol, at a k-point that splits degenerate levels, so a higher one may be the true one. Only its likeliest places were calculated, so a lower one may have been missed. Only the nearest neighbours are listed, so longer bonds may be left out.", "The remaining notes are on the crystal's structure and ground state.", "r²SCAN puts Cu's and Ag's filled d levels too high, so such a compound's gap is typically 0.8 to 1.5 eV too narrow, and can close."], "caution": "Some of these results are doubtful; see the notes after them.", "values": {"host_band_gap_eV": 2.45, "stable_charges": [1, 0, -1, -2], "transition_levels": [{"charges": "+1/0", "above_valence_band_eV": 0.76, "below_conduction_band_eV": 1.69}, {"charges": "0/-1", "above_valence_band_eV": 1.73, "below_conduction_band_eV": 0.72}, {"charges": "-1/-2", "above_valence_band_eV": 2.34, "below_conduction_band_eV": 0.11}]}, "structure": {"cell": {"a": 2.966, "c": 17.149}, "sites": [["Cu", "3a", 0, 0, 0], ["Ga", "3b", 0, 0, 0.5], ["O", "6c", 0, 0, 0.1079]], "relaxed_in": "r²SCAN", "starting_structure": "a calculated one from the Materials Project"}, "ground_state": {"method": "r²SCAN", "program": "our DFT code", "energy_above_hull_meV_per_atom": 0, "magnetic_order": "none"}, "notes_on_the_results": {"notes": ["VASP then ran HSE06 on five of the defect's structures and on the perfect cell, with the atoms held. Those are the states that were stable in r²SCAN or might become so, and the hybrid hasn't tested any other charge. The valence-band top is the perfect cell's highest level, moved by r²SCAN's step from its k-point to the true top, and the gap of 2.5 eV is HSE06's by our DFT code.", "As the Fermi level rises through the gap, the defect's charge goes from +1 to 0, then −1, then −2. (+1/0) lies 0.76 eV above the valence-band top and 1.69 eV below the conduction-band bottom. (0/−1) lies 1.73 eV above the valence-band top and 0.72 eV below the conduction-band bottom. (−1/−2) lies 2.34 eV above the valence-band top and 0.11 eV below the conduction-band bottom.", "Counting from the valence-band top, the study from r²SCAN's energies, in the same gap, has (+1/0) at 0.78 eV; (0/−1) at 1.88 eV.", "At a charge of −2, it has 3 Cu at 1.96 Å and 1 Ga at 1.96 Å. At a charge of −1, with one unpaired electron and 66% of the atoms' spin on one Cu and one O, it has 3 Cu at 1.86 to 1.99 Å and 1 Ga at 2.03 Å. At a charge of 0, with two unpaired electrons and 79% of the atoms' spin on three Cu and one O, it has 3 Cu at 1.90 Å. At a charge of +1, with one unpaired electron and 69% of the atoms' spin on three Cu, it has 3 Cu at 1.84 to 1.89 Å.", "That near the conduction-band bottom, and at so high a charge, (−1/−2) may not lie in the gap at all, given the error of the correction for the cell's size.", "HSE06 often makes so wide a gap too narrow, by a few tenths of an eV or, in the widest, by over 2 eV, so levels may lie further from one edge or both than is given, and one just inside the true gap may be missed."]}, "run_times": {"this_property": ["Our DFT code, r²SCAN single point (4 atoms, 256 k-points): 2 s on 4 vCPUs (AMD EPYC).", "Our DFT code, HSE06 single point with band energies (4 atoms, 432 k-points, bands at 2 k-points): 19 s on 16 vCPUs (AMD EPYC).", "Our DFT code, r²SCAN single point with band energies (4 atoms, 400 k-points, bands at 4 k-points): 3 s on 4 vCPUs (AMD EPYC).", "Our DFT code, r²SCAN DFPT Γ-point phonons, permittivity and Born charges with their ground state (4 atoms, 432 k-points, further k-points of its own for the field's response): 21 s on 4 vCPUs (AMD EPYC).", "pydefect, finite-size charge corrections, 26 runs: 2 to 4 s each on 4 vCPUs, summing to 63 s.", "Its runs, timed or not, include those on the perfect crystal, and the semilocal search for the defect's structures."]}}